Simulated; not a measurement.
{"formula": "PbMnNpO5", "space_group": "P-1", "property": "orbital make-up of the electronic states", "method": {"name": "r²SCAN+U (U = 1.7 eV on Mn and 1 eV on Np), with Löwdin's projections of the states", "program": "dft", "known_error": "We haven't tested it with a U on an f shell, and without a U another choice of orbitals often changes a share by 10 to 60% of itself, and typically moves a centre by 0.1 eV, or by 0.3 for an early metal's d and 0.7 for a metal's p."}, "notes": ["The DFT code projects the states on free atoms' orbitals, made orthogonal by Löwdin's method, and our own script averages over energy, so counts and shares are approximate.", "A shell's centre is the mean energy of the middle 80% of its filled states, over all its element's atoms, and its marks are the means around their 10% and 90% points. Its count includes its share of the bonds, so a formally empty shell has one too.", "What a shell has below the lowest energy that is counted, as in the 2s bands of N, O and F, is left out, so its count can be short.", "Energies are from the valence-band top, and states are counted down to −12 eV, or −17 for Pb 6s. A shell may have gaps between its marks, so its centre is a mean and needn't be a level. Weight in a distant band can pull a mark far out, and the centre too.", "The U lowers the filled states of the shell that it acts on and raises the empty ones, so these figures depend on its size.", "In reality the 5f states of Np are much changed by spin–orbit coupling and by correlation, which are left out, so their figures are only a rough guide.", "The shares of the highest filled and the lowest empty state are means over any states that are degenerate with them. Those within 0.3 eV can differ, since a flatter band nearby can outweigh that state.", "The rest of the states lies in shells that aren't named, such as most elements' outer s, or in no orbital, as between the atoms. Most metals' empty p shells aren't projected on, so their neighbours' counts and shares take in part of that weight.", "The d shell of Np is wide enough to take in part of the neighbours' states, so its weight in the filled states can be too high.", "These states are calculated without spin–orbit coupling, which would split Pb 6p.", "The remaining notes are on the crystal's structure and ground state.", "The ground state's moments on neptunium are the spins alone, without the orbital moments that spin–orbit coupling brings. The real moments on neptunium, and their order, may be quite different, or they may vanish.", "In our tests on oxides, the gap in r²SCAN with a U missed measured ones by 0.5 eV on average, and was about as often too wide as too narrow.", "With spin–orbit coupling a gap in r²SCAN+U is usually too narrow, so it needn't be nearer the real one than the gap without.", "r²SCAN+U can choose the wrong magnetic order, or give one to a crystal that really has none."], "caution": "The crystal's structure or ground state is in some doubt; see the notes after the results.", "values": {"filled_shells": {"Pb 6s": {"electrons_per_atom": 1.8, "centre_eV": -5.9, "lower_mark_eV": -7.7, "upper_mark_eV": -1.4}, "Pb 6p": {"electrons_per_atom": 0.9, "centre_eV": -3.41, "lower_mark_eV": -4.8, "upper_mark_eV": -1.4}, "Mn 3d": {"electrons_per_atom": 5.1, "centre_eV": -2.3, "lower_mark_eV": -4.5, "upper_mark_eV": -0.4}, "Np 6d": {"electrons_per_atom": 1.7, "centre_eV": -4.15, "lower_mark_eV": -6.0, "upper_mark_eV": -2.2}, "Np 5f": {"electrons_per_atom": 3.6, "centre_eV": -2.07, "lower_mark_eV": -3.9, "upper_mark_eV": -0.9}, "O 2p": {"electrons_per_atom": 4.7, "centre_eV": -3.01, "lower_mark_eV": -4.8, "upper_mark_eV": -1.2}}, "shares_within_0.3_eV_of_the_valence_band_top_percent": {"O 2p": 45, "Mn 3d": 40, "Np 5f": 7, "Pb 6s": 2, "Pb 6p": 1, "Np 6d": 1, "the rest": 4}, "shares_within_0.3_eV_of_the_conduction_band_bottom_percent": {"Np 5f": 83, "O 2p": 11, "Pb 6p": 1, "Mn 3d": 1, "the rest": 3}, "shares_of_the_highest_filled_state_percent": {"O 2p": 49, "Mn 3d": 37, "Np 5f": 5, "Pb 6s": 2, "Pb 6p": 2, "the rest": 4}, "shares_of_the_lowest_empty_state_percent": {"Np 5f": 86, "O 2p": 9, "Mn 3d": 1, "Pb 6p": 1, "the rest": 5}, "other_spins_edge_below_the_valence_band_top_eV": 1.04, "other_spins_edge_above_the_conduction_band_bottom_eV": 0.47, "top_and_bottom_have_opposite_spins": false}, "structure": {"cell": {"a": 5.926, "b": 6.326, "c": 7.954, "alpha": 100.39, "beta": 110.08, "gamma": 108.38}, "sites": [["Pb", "2i", 0.081, 0.4432, 0.7575], ["Mn", "2i", 0.3984, 0.0307, 0.7077], ["Np", "1a", 0, 0, 0], ["Np", "1h", 0.5, 0.5, 0.5], ["O", "2i", 0.2058, 0.8507, 0.1718], ["O", "2i", 0.2068, 0.3519, 0.2238], ["O", "2i", 0.2699, 0.093, 0.9089], ["O", "2i", 0.2701, 0.6949, 0.5425], ["O", "2i", 0.2926, 0.2511, 0.5749]], "relaxed_in": "r²SCAN+U (U = 1.7 eV on Mn and 1 eV on Np)", "starting_structure": "a calculated one from the Alexandria database"}, "ground_state": {"method": "r²SCAN+U", "program": "dft", "energy_above_hull_meV_per_atom": 108, "magnetic_order": "ferromagnetic"}, "notes_on_the_results": {"notes": ["The remaining notes are on the crystal's structure and ground state.", "The crystal's relaxation began in space group C2/c with 16 atoms in the primitive cell, and didn't keep that symmetry.", "The gap depends on the magnetic order: on the k-points of the final runs in r²SCAN+U, an order with opposed spins at +6.9 meV per Mn or Np atom has a gap about 0.3 eV wider than the given order's.", "The electrons with a U may settle in several states, and this is the lowest that a search found in this cell. An order of f orbitals can distort a crystal far more here than it really does."]}, "run_times": {"this_property": ["r²SCAN+U single point with density of states (32 atoms, 60 k-points, 420-point k-mesh for the density of states, spin-polarised): 9.8 min on 16 vCPUs (Intel Xeon)."]}}